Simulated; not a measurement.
{"formula": "C11H16Cl3N3OV", "space_group": "P2_1", "property": "orbital make-up of the electronic states", "method": {"name": "r²SCAN+rVV10, with Löwdin's projections of the states", "program": "our DFT code", "known_error": "In our tests on 61 crystals, our DFT code and VASP agreed within 0.05 eV on a centre and 1 point on a share nine times in ten, but another choice of orbitals often changes a share by 10 to 60% of itself, and typically moves a centre by 0.1 eV, or by 0.3 for an early metal's d and 0.7 for a metal's p."}, "notes": ["Our DFT code projects the states on free atoms' orbitals, made orthogonal by Löwdin's method, and our own script averages over energy, so counts and shares are approximate.", "A shell's centre is the mean energy of the middle 80% of its filled states, over all its element's atoms, and its marks are the means around their 10% and 90% points. Its count includes its share of the bonds, so a formally empty shell has one too.", "What a shell has below the lowest energy that is counted, as in the 2s bands of N, O and F, is left out, so its count can be short.", "Energies are from the valence-band top, and states are counted down to −12 eV. A shell may have gaps between its marks, so its centre is a mean and needn't be a level. Weight in a distant band can pull a mark far out, and the centre too.", "The shares of the highest filled and the lowest empty state are means over any states that are degenerate with them. Those within 0.3 eV can differ, since a flatter band nearby can outweigh that state.", "The rest of the states lies in shells that aren't named, such as most elements' outer s, or in no orbital, as between the atoms. Most metals' empty p shells aren't projected on, so their neighbours' counts and shares take in part of that weight.", "The remaining notes are on the crystal's structure and ground state.", "Without a U, the gap in r²SCAN+rVV10 of a compound with moments on an open d shell can be several times too narrow.", "r²SCAN+rVV10 can choose the wrong magnetic order, or give one to a crystal that really has none."], "caution": "The crystal's structure or ground state is in some doubt; see the notes after the results.", "structure": {"cell": {"a": 8.463, "b": 7.62, "c": 11.69, "beta": 102.14}, "sites": [["N", "2a", 0.0487, 0, 0.3898], ["N", "2a", 0.0411, 0.4285, 0.3162], ["N", "2a", 0.1871, 0.0599, 0.8892], ["H", "2a", 0.0157, 0.3904, 0.5956], ["H", "2a", -0.0058, 0.7944, 0.207], ["H", "2a", 0.0359, 0.588, 0.6539], ["H", "2a", 0.1031, 0.0528, 0.4701], ["H", "2a", 0.125, 0.2186, 0.1248], ["H", "2a", 0.138, 0.3954, 0.0272], ["H", "2a", 0.1842, 0.7239, 0.0759], ["H", "2a", 0.3189, 0.2961, 0.1064], ["H", "2a", 0.3592, 0.1042, 0.4232], ["H", "2a", 0.3746, 0.6214, 0.382], ["H", "2a", 0.3883, 0.435, 0.4753], ["H", "2a", 0.4151, 0.4118, 0.3284], ["H", "2a", 0.3835, 0.3337, 0.8529], ["H", "2a", 0.463, 0.7139, 0.0504], ["H", "2a", 0.4513, 0.5352, 0.7063], ["H", "2a", 0.5133, 0.4404, 0.9696], ["V", "2a", 0.2435, 0.914, 0.751], ["C", "2a", 0.1155, 0.8472, 0.2235], ["C", "2a", 0.1659, 0.9554, 0.3191], ["C", "2a", 0.178, 0.4523, 0.3474], ["C", "2a", 0.1892, 0.1509, 0.9681], ["C", "2a", 0.1931, 0.2718, 0.0629], ["C", "2a", 0.2223, 0.8074, 0.152], ["C", "2a", 0.321, 0.0234, 0.346], ["C", "2a", 0.349, 0.4812, 0.3854], ["C", "2a", 0.3789, 0.8758, 0.1753], ["C", "2a", 0.4269, 0.9829, 0.2735], ["C", "2a", 0.4929, 0.8378, 0.0966], ["O", "2a", 0.4319, 0.9216, 0.8027], ["Cl", "2a", 0.1778, 0.6581, 0.8442], ["Cl", "2a", 0.2223, 0.1818, 0.6348], ["Cl", "2a", 0.2404, 0.7508, 0.5799]], "relaxed_in": "r²SCAN+rVV10", "starting_structure": "a measured one from the Crystallography Open Database"}, "values": {"filled_shells": {"N 2p": {"electrons_per_atom": 3.7, "centre_eV": -6.21, "lower_mark_eV": -9.2, "upper_mark_eV": -3.5}, "H 1s": {"electrons_per_atom": 0.6, "centre_eV": -6.27, "lower_mark_eV": -9.3, "upper_mark_eV": -3.6}, "V 3d": {"electrons_per_atom": 3.2, "centre_eV": -2.97, "lower_mark_eV": -5.4, "upper_mark_eV": 0.0}, "C 2p": {"electrons_per_atom": 2.8, "centre_eV": -5.45, "lower_mark_eV": -8.9, "upper_mark_eV": -2.0}, "O 2p": {"electrons_per_atom": 4.5, "centre_eV": -3.63, "lower_mark_eV": -4.6, "upper_mark_eV": -2.5}, "Cl 3p": {"electrons_per_atom": 5.6, "centre_eV": -2.44, "lower_mark_eV": -3.8, "upper_mark_eV": -1.6}}, "shares_within_0.3_eV_of_the_valence_band_top_percent": {"V 3d": 76, "Cl 3p": 19, "C 2p": 3, "H 1s": 1, "the rest": 1}, "shares_within_0.3_eV_of_the_conduction_band_bottom_percent": {"V 3d": 64, "O 2p": 24, "Cl 3p": 4, "C 2p": 3, "H 1s": 1, "N 2p": 1, "the rest": 3}, "shares_of_the_highest_filled_state_percent": {"V 3d": 75, "Cl 3p": 20, "C 2p": 3, "H 1s": 1, "the rest": 1}, "shares_of_the_lowest_empty_state_percent": {"V 3d": 62, "O 2p": 24, "C 2p": 5, "Cl 3p": 3, "H 1s": 2, "N 2p": 1, "the rest": 3}, "other_spins_edge_below_the_valence_band_top_eV": 1.09, "other_spins_edge_above_the_conduction_band_bottom_eV": 0.36, "top_and_bottom_have_opposite_spins": false}, "ground_state": {"method": "r²SCAN+rVV10", "program": "our DFT code", "energy_above_hull_meV_per_atom": 194, "magnetic_order": "ferromagnetic", "kind_of_order_is_decided_in_this_method": false}, "notes_on_the_results": {"notes": ["The remaining notes are on the crystal's structure and ground state.", "Its volume ends 6% smaller than in the measured structure from which it began. The calculation leaves out thermal and zero-point expansion.", "The magnetic order is undecided, since the lowest states are too close to rank with confidence. The spins lie 7.5 Å or more apart and hardly couple, so they would be paramagnetic at all but the lowest temperatures."]}, "run_times": {"this_property": ["Our DFT code, r²SCAN+rVV10 single point with density of states (70 atoms, 36 k-points, 280-point k-mesh for the density of states, spin-polarised): 13 min on 16 vCPUs (Intel Xeon)."]}}